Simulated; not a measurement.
{"formula": "In4SnSe4", "space_group": "Pa-3", "property": "spin–orbit splittings at the band edges", "method": {"name": "r²SCAN with spin–orbit coupling", "program": "dft", "known_error": "In our tests on 11 semiconductors with no atom heavier than tellurium, r²SCAN's split-off energies were typically 5% under the measured ones (in Carrier and Wei, arXiv:cond-mat/0403409), while its gaps are usually too narrow, and its spin splittings have had only one test against measurement (Sakano et al., arXiv:1205.3005)."}, "notes": ["The bands, and so the gap, were made self-consistent with spin–orbit coupling, with no atom moved.", "The crystal has an inversion, which with time reversal keeps every level twofold, so no band's spins are split.", "The remaining notes are on the crystal's structure and ground state.", "The gap in r²SCAN+rVV10 is typically 20 to 30% too narrow, by our tests.", "With spin–orbit coupling a gap in r²SCAN+rVV10 is usually too narrow, so it needn't be nearer the real one than the gap without."], "caution": "Some of these results are doubtful; see the notes after them.", "values": {"r²SCAN_gap_without_the_coupling_eV": 1.4, "r²SCAN_gap_with_the_coupling_eV": 1.28, "valence_top_at": "Γ", "conduction_bottom_at": "Γ", "valence_spin_splitting_meV": 0, "valence_spin_splitting_coefficient_α_eV_Å": 0, "conduction_spin_splitting_meV": 0, "conduction_spin_splitting_coefficient_α_eV_Å": 0}, "measured": ["Measured: band gap 1.6 eV (powder, diffuse reflectance UV-visible spectroscopy)."], "structure": {"cell": {"a": 12.774}, "sites": [["In", "8c", 0.225, 0.225, 0.225], ["In", "24d", 0.0326, 0.5685, 0.7258], ["Sn", "8c", 0.0981, 0.0981, 0.0981], ["Se", "8c", 0.4254, 0.4254, 0.4254], ["Se", "24d", 0.072, 0.7352, 0.1733]], "relaxed_in": "r²SCAN+rVV10", "starting_structure": "a calculated one from the Materials Project"}, "ground_state": {"method": "r²SCAN+rVV10", "program": "dft", "energy_above_hull_meV_per_atom": 0, "magnetic_order": "none"}, "notes_on_the_results": {"notes": ["Without the coupling, the valence edge at Γ is a threefold level. With it, the second pair of levels there lies under 1 meV lower than the first, and the third 365 meV lower. The closest fit to one threefold level has a split-off energy of 365 meV. That doesn't count as a value, since without the coupling another level lies 400 meV lower, and the coupling here may be strong enough to mingle the two.", "Without the coupling, the conduction edge isn't a threefold level that lies clear of the other bands, so it gets no split-off energy.", "The remaining notes are on the crystal's structure and ground state.", "The ground state's band edges weren't searched for again with spin–orbit coupling, so its gap with that may be too wide."]}, "run_times": {"this_property": ["r²SCAN single point (72 atoms, 4 k-points): 29 s on 4 vCPUs (Intel Xeon).", "r²SCAN single point (72 atoms, 3×3×3 k-mesh): 38 s on 16 vCPUs (AMD EPYC).", "r²SCAN single point with band energies, 2 runs (72 atoms, 4 k-points): 14 s (bands at 2 k-points) and 31 s (bands at 6 k-points) on 16 vCPUs (AMD EPYC).", "r²SCAN+SOC single point with band energies (72 atoms, 4 k-points, with a search for the band edges over many further k-points): 3.9 min on 16 vCPUs (Intel Xeon).", "Together these used 86 vCPU-minutes."]}}